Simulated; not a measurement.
{"series": "A molecule breaks one of its bonds on a bare surface (the surface: bare GaAs(110))", "what_changes": "the etchant", "about": "These values are gathered from the members' own records, and the series may have further members that aren't given here. A pair of members is compared in the methods that have both. The methods disagree on it if two put it in opposite orders, each by more than any stated margin, and it's otherwise too close to tell if one is within that margin. Signs are counted likewise. A percentage is null where the mean size is within the margin. Agreement between methods doesn't show that they're right.", "quantities": [{"quantity": "the barrier from the lowest earlier minimum on the surface to the saddle, in eV"}, {"quantity": "the largest rise on the whole way from the reactants to the products, any desorption included, in eV"}, {"quantity": "the saddle's energy from the gas, in eV"}, {"quantity": "the adsorption energy, in eV", "methods_and_checks": ["Plane-wave PAW DFT on slabs in VASP 6.6.1, with no zero-point terms. A learned potential proposed the structures, r²SCAN+rVV10 converged them, and any other method is a single point on those. This sort of step hasn't been checked against measurements. Where 17 saddles from the same search were set against experiments, mostly for small molecules on silicon and metals, r²SCAN+rVV10's energy from the gas was off by 0.38 eV on average (70% of their mean size), and too low in 16. These checks, and any counts of repeated searches, are from calculations in our DFT code, another code. The quickest 26 of 28 steps that were searched afresh in both codes had the same sort of outcome, though in one a search found only a part of the path. Their r²SCAN+rVV10 barriers and other energies differed by a mean 0.018 eV (under 2%), and by at most 0.05 eV but for two reaction energies (0.13 and 0.28 eV), whose searches probably found different products. The other 2 weren't compared. RPBE has no dispersion term, so can put a state that dispersion binds, as it does a large adsorbed molecule, far too high. The methods' agreement is therefore also counted without it."], "members": [{"member": "CF₃I", "note": "Its own record lists a doubt.", "r²SCAN+rVV10": -0.6, "HSE06-D3(BJ)": -0.72, "rev-vdW-DF2": -0.57, "RPBE": 0.08}, {"member": "CF₄", "note": "Its own record lists a doubt.", "r²SCAN+rVV10": -0.23, "HSE06-D3(BJ)": -0.19, "rev-vdW-DF2": -0.16, "RPBE": 0.15}, {"member": "CHF₃", "r²SCAN+rVV10": -0.29, "HSE06-D3(BJ)": -0.27, "rev-vdW-DF2": -0.22, "RPBE": 0.1}, {"member": "CH₂F₂", "r²SCAN+rVV10": -0.38, "HSE06-D3(BJ)": -0.32, "rev-vdW-DF2": -0.27, "RPBE": 0.12}, {"member": "CH₃Cl", "r²SCAN+rVV10": -0.52, "HSE06-D3(BJ)": -0.57, "rev-vdW-DF2": -0.44, "RPBE": 0.09}, {"member": "CH₃F", "r²SCAN+rVV10": -0.46, "HSE06-D3(BJ)": -0.39, "rev-vdW-DF2": -0.34, "RPBE": 0.06}, {"member": "COF₂", "note": "Its own record lists a doubt. Its path starts from an adduct with the surface, whose forming wasn't followed.", "r²SCAN+rVV10": -0.5, "HSE06-D3(BJ)": -0.44, "rev-vdW-DF2": -0.34, "RPBE": 0.14}, {"member": "NF₃", "r²SCAN+rVV10": -0.24, "HSE06-D3(BJ)": -0.2, "rev-vdW-DF2": -0.15, "RPBE": 0.2}, {"member": "PF₃", "r²SCAN+rVV10": -0.54, "HSE06-D3(BJ)": -0.57, "rev-vdW-DF2": -0.34, "RPBE": 0.15}, {"member": "SF₄", "note": "Its own record lists a doubt.", "r²SCAN+rVV10": -0.88, "HSE06-D3(BJ)": -0.74, "rev-vdW-DF2": -0.73, "RPBE": -0.03}, {"member": "SF₆", "note": "Its own record lists a doubt.", "r²SCAN+rVV10": -0.28, "HSE06-D3(BJ)": -0.28, "rev-vdW-DF2": -0.21, "RPBE": 0.21}, {"member": "SOCl₂", "note": "Its own record lists a doubt.", "r²SCAN+rVV10": -0.63, "HSE06-D3(BJ)": -0.73, "rev-vdW-DF2": -0.54, "RPBE": 0.18}], "agreement": {"margin": 0.03, "all methods but RPBE": {"on_each_member's_sign": {"agree": 12, "disagree": 0}, "on_each_pair's_order": {"agree": 56, "disagree": 0, "too_close_to_tell": 10}}, "all methods": {"on_each_member's_sign": {"agree": 0, "disagree": 11, "too_close_to_tell": 1}, "on_each_pair's_order": {"agree": 31, "disagree": 10, "too_close_to_tell": 25}}, "HSE06-D3(BJ) against r²SCAN+rVV10": {"on_each_member's_sign": {"agree": 12, "disagree": 0}, "on_each_pair's_order": {"agree": 59, "disagree": 0, "too_close_to_tell": 7}, "mean_difference": 0.0108, "mean_absolute_difference_as_percent_of_the_mean_size": 13.2, "mean_absolute_difference_in_changes_between_members_as_percent_of_their_mean_size": 39.4}, "rev-vdW-DF2 against r²SCAN+rVV10": {"on_each_member's_sign": {"agree": 12, "disagree": 0}, "on_each_pair's_order": {"agree": 58, "disagree": 0, "too_close_to_tell": 8}, "mean_difference": 0.103, "mean_absolute_difference_as_percent_of_the_mean_size": 22.3, "mean_absolute_difference_in_changes_between_members_as_percent_of_their_mean_size": 24.5}, "RPBE against r²SCAN+rVV10": {"on_each_member's_sign": {"agree": 0, "disagree": 11, "too_close_to_tell": 1}, "on_each_pair's_order": {"agree": 33, "disagree": 10, "too_close_to_tell": 23}, "mean_difference": 0.583, "mean_absolute_difference_as_percent_of_the_mean_size": 126.1, "mean_absolute_difference_in_changes_between_members_as_percent_of_their_mean_size": 83.2}}}, {"quantity": "the reaction energy, in eV", "methods_and_checks": ["Plane-wave PAW DFT on slabs in VASP 6.6.1, with no zero-point terms. A learned potential proposed the structures, r²SCAN+rVV10 converged them, and any other method is a single point on those. This sort of step hasn't been checked against measurements. Where 17 saddles from the same search were set against experiments, mostly for small molecules on silicon and metals, r²SCAN+rVV10's energy from the gas was off by 0.38 eV on average (70% of their mean size), and too low in 16. These checks, and any counts of repeated searches, are from calculations in our DFT code, another code. The quickest 26 of 28 steps that were searched afresh in both codes had the same sort of outcome, though in one a search found only a part of the path. Their r²SCAN+rVV10 barriers and other energies differed by a mean 0.018 eV (under 2%), and by at most 0.05 eV but for two reaction energies (0.13 and 0.28 eV), whose searches probably found different products. The other 2 weren't compared. RPBE has no dispersion term, so can put a state that dispersion binds, as it does a large adsorbed molecule, far too high. The methods' agreement is therefore also counted without it. A member's note names its product. In a plain one just one of the gas's bonds has parted, no halogen has taken the site of one of the surface's anions, and no two of those have bonded. A product that has reacted further can lie far lower, and so doesn't compare with plain ones."], "members": [{"member": "CF₃I", "note": "Its own record lists a doubt. Its path ends as CF₃ (on 1 As) + I (on 1 Ga).", "r²SCAN+rVV10": -1.9, "HSE06-D3(BJ)": -2.04, "rev-vdW-DF2": -1.7, "RPBE": -0.87}, {"member": "CF₄", "note": "Its own record lists a doubt. Its path ends as CF₃ (on 1 As) + F (on 1 Ga). It's to the lowest product found, which is at another bond or site than the path. The path's own is -0.45 eV in r²SCAN+rVV10. The lowest product found with no other bond of the gas parted is another form of CF₃ (on 1 As) + F (on 1 Ga).", "r²SCAN+rVV10": -0.86, "HSE06-D3(BJ)": -0.72, "rev-vdW-DF2": -0.81, "RPBE": -0.25}, {"member": "CHF₃", "note": "Its path ends as CHF₂ (on 1 As) + F (on 1 Ga). It's to the lowest product found, which is at another bond or site than the path. The path's own is -0.68 eV in r²SCAN+rVV10. The lowest product found with no other bond of the gas parted is another form of CHF₂ (on 1 As) + F (on 1 Ga).", "r²SCAN+rVV10": -0.86, "HSE06-D3(BJ)": -0.75, "RPBE": -0.2}, {"member": "CH₂F₂", "note": "Its path ends as CH₂F (on 1 As) + F (on 1 Ga). It's to the lowest product found, which is at another bond or site than the path. The path's own is -0.97 eV in r²SCAN+rVV10. The lowest product found with no other bond of the gas parted is another form of CH₂F (on 1 As) + F (on 1 Ga).", "r²SCAN+rVV10": -1.2, "HSE06-D3(BJ)": -1.13, "rev-vdW-DF2": -1.05, "RPBE": -0.53}, {"member": "CH₃Cl", "note": "Its path ends as CH₃ (on 1 As) + Cl (on 1 Ga). It's to the lowest product found, which is at another bond or site than the path. The path's own is -1.51 eV in r²SCAN+rVV10. The lowest product found with no other bond of the gas parted is another form of CH₃ (on 1 As) + Cl (on 1 Ga).", "r²SCAN+rVV10": -1.84, "HSE06-D3(BJ)": -1.91, "rev-vdW-DF2": -1.63, "RPBE": -1.02}, {"member": "CH₃F", "note": "Its path ends as CH₃ (on 1 As) + F (on 1 Ga). It's to the lowest product found, which is at another bond or site than the path. The path's own is -1.54 eV in r²SCAN+rVV10. The lowest product found with no other bond of the gas parted is another form of CH₃ (on 1 As) + F (on 1 Ga).", "r²SCAN+rVV10": -1.71, "HSE06-D3(BJ)": -1.67, "rev-vdW-DF2": -1.52, "RPBE": -1.07}, {"member": "COF₂", "note": "Its own record lists a doubt. Its path starts from an adduct with the surface, whose forming wasn't followed. Its path ends as COF (on 1 As) + F (on 1 Ga). It's to the lowest product found, which is at another bond or site than the path. The path's own is -0.96 eV in r²SCAN+rVV10. The lowest product found with no other bond of the gas parted is another form of COF (on 1 As) + F (on 1 Ga).", "r²SCAN+rVV10": -1.25, "HSE06-D3(BJ)": -1.15, "rev-vdW-DF2": -1.18, "RPBE": -0.63}, {"member": "ClF₃", "note": "Its own record lists a doubt. Its path ends as ClF (on 1 As) + 2 F (each on 1 Ga). It's to the lowest product found, which is at another bond or site than the path. The path's own is -4.11 eV in r²SCAN+rVV10. The lowest product found with no other bond of the gas parted is ClF₂ (on 2 Ga) + F (on 1 As). Off the path, one of the potential's adsorbed complexes fell in DFT to Cl (on 1 As) + 3 F (each on 1 Ga), for a lower reaction energy, of -8.07 eV in r²SCAN+rVV10, which includes any change in the surface's own bonds.", "r²SCAN+rVV10": -5.12, "HSE06-D3(BJ)": -5.04, "rev-vdW-DF2": -4.81, "RPBE": -3.98}, {"member": "F₂", "note": "Its path ends as F (on 1 As) + F (on 1 Ga).", "r²SCAN+rVV10": -6.21, "HSE06-D3(BJ)": -6.09, "rev-vdW-DF2": -5.95, "RPBE": -5.53}, {"member": "NF₃", "note": "Its path ends as F (on 1 Ga) + NF₂ (on 1 As). It's to the lowest product found, which is at another bond or site than the path. The path's own is -2.11 eV in r²SCAN+rVV10. The lowest product found with no other bond of the gas parted is another form of F (on 1 Ga) + NF₂ (on 1 As).", "r²SCAN+rVV10": -2.53, "HSE06-D3(BJ)": -2.39, "rev-vdW-DF2": -2.39, "RPBE": -1.78}, {"member": "PF₃", "note": "Its path ends as F (on 1 Ga) + PF₂ (on 1 As). It's to the lowest product found, which is at another bond or site than the path. The path's own is -0.15 eV in r²SCAN+rVV10. The lowest product found with no other bond of the gas parted is another form of F (on 1 Ga) + PF₂ (on 1 As).", "r²SCAN+rVV10": -0.34, "HSE06-D3(BJ)": -0.4, "rev-vdW-DF2": -0.26, "RPBE": 0.31}, {"member": "SF₄", "note": "Its own record lists a doubt. The value isn't for a plain product, since two of the gas's bonds have parted. Its path ends as 2 F (each on 1 Ga) + SF₂ (on 1 As). It's to the lowest product found, which is at another bond or site than the path. The path's own is -1.28 eV in r²SCAN+rVV10. The lowest product found with the same fragments as the path's end is another form of 2 F (each on 1 Ga) + SF₂ (on 1 As). The lowest product found with just one bond parted gives -0.76 eV in r²SCAN+rVV10, but has a poor site or pose, and from a better one its fragments parted further as DFT relaxed them.", "r²SCAN+rVV10": -1.85, "HSE06-D3(BJ)": -1.73, "rev-vdW-DF2": -1.75, "RPBE": -1.01}, {"member": "SF₆", "note": "Its own record lists a doubt. The value isn't for a plain product, since three of the gas's bonds have parted. A separate search gave no usable product with just one of the gas's bonds parted. Its path ends as F (on 1 As) + 2 F (each on 1 Ga) + SF₃ (near the surface, with no covalent bond to it), where the SF₃ is held as a cation, with a Bader charge of +0.7.", "r²SCAN+rVV10": -2.54, "HSE06-D3(BJ)": -2.36, "rev-vdW-DF2": -2.75, "RPBE": -2.07}, {"member": "SOCl₂", "note": "Its own record lists a doubt. Its path ends as Cl (on 1 Ga) + SOCl (on 1 As). It's to the lowest product found, which is at another bond or site than the path. The lowest product found with no other bond of the gas parted is another form of Cl (on 1 Ga) + SOCl (on 1 As).", "r²SCAN+rVV10": -2.1, "HSE06-D3(BJ)": -2.28, "rev-vdW-DF2": -1.94, "RPBE": -0.86}, {"member": "XeF₂", "note": "The value isn't for a plain product, since two of the gas's bonds have parted. A separate search gave no usable product with just one of the gas's bonds parted. Its path ends as 2 F (each on 1 Ga) + Xe (near the surface, with no covalent bond to it). It's to the lowest product found, which is at another bond or site than the path. The path's own is -4.52 eV in r²SCAN+rVV10. The lowest product found with the same fragments as the path's end is F (on 1 As) + F (on 1 Ga) + Xe (near the surface, with no covalent bond to it).", "r²SCAN+rVV10": -5.04, "HSE06-D3(BJ)": -5.18, "rev-vdW-DF2": -4.62, "RPBE": -4.07}]}]}